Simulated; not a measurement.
{"formula": "InGaAlSb3", "space_group": "Imm2", "property": "point defect", "of": {"defect": "In vacancy"}, "method": {"name": "HSE06 supercell at one k-point, with the atoms held where r²SCAN+rVV10 left them after a search in PBEsol, and corrected for its size", "program": "VASP 6.6.1, with our DFT code for the band gap and the permittivities, and pydefect 0.10.1 for the correction"}, "notes": ["Charges from +1 to −3 were calculated, in a supercell of 54 atoms whose images lie 13.3 Å apart. There, at one mean-value k-point, away from Γ, VASP relaxed 27 defect structures with PBEsol, and then, with r²SCAN+rVV10, the best at each charge that the defect held. A relaxation stops, often at its first step in the second functional, once it is predicted to gain under 4 meV more in the first or 8 meV in the second, and that gain is counted. One that runs out of steps may have up to 50 meV left. The size correction (after Kumagai and Oba) uses a static permittivity of 14.6 to 14.9 by axis.", "The remaining notes are on the crystal's structure and ground state.", "Without spin–orbit coupling, a narrow gap in r²SCAN+rVV10 of a compound of Sb, Te, Hg or Tl can be too wide as well as too narrow.", "With spin–orbit coupling a gap in r²SCAN+rVV10 is usually too narrow, so it needn't be nearer the real one than the gap without."], "caution": "Some of these results are doubtful; see the notes after them.", "values": {"host_band_gap_eV": 0.95, "further_charges_may_be_stable": true}, "structure": {"cell": {"a": 4.417, "b": 4.424, "c": 18.834}, "sites": [["In", "2a", 0, 0, 0], ["Ga", "2a", 0, 0, 0.3305], ["Al", "2a", 0, 0, 0.6705], ["Sb", "2b", 0, 0.5, 0.2509], ["Sb", "2b", 0, 0.5, 0.5911], ["Sb", "2b", 0, 0.5, 0.9095]], "relaxed_in": "r²SCAN+rVV10", "starting_structure": "a calculated one from the Materials Project"}, "ground_state": {"method": "r²SCAN+rVV10", "program": "our DFT code", "energy_above_hull_meV_per_atom": 13, "magnetic_order": "none"}, "notes_on_the_results": {"notes": ["VASP then ran HSE06 on five of the defect's structures and on the perfect cell, with the atoms held. Those are the states that were stable in r²SCAN or might become so, and the hybrid hasn't tested any other charge. The valence-band top is the perfect cell's highest level, moved by r²SCAN's step from its k-point to the true top, and the gap of 0.9 eV is HSE06's by our DFT code. These values leave out spin–orbit coupling, which narrows the ground state's gap by 0.20 eV.", "A carrier is widely spread in the hybrid. In so small a cell its exchange with itself and the size correction then make its level too deep, so that isn't settled. In our tests such acceptors came out 0.15 to 0.35 eV deeper than measured.", "As the Fermi level rises through the gap, the defect's charge goes from +1 to −1, then −2, then −3. (+1/−1) isn't settled, and came out 0.33 eV above the valence-band top and 0.62 eV below the conduction-band bottom. It takes more than one electron at once (negative U), and there the charge 0 lies 0.17 eV higher. (−1/−2) isn't settled, and came out 0.44 eV above the valence-band top and 0.51 eV below the conduction-band bottom. (−2/−3) isn't settled, and came out 0.76 eV above the valence-band top and 0.19 eV below the conduction-band bottom.", "Counting from the valence-band top, the study from r²SCAN+rVV10's energies, in the same gap, has (+1/−1) at 0.18 eV; (−1/−2) at 0.33 eV; (−2/−3) at 0.58 eV.", "At a charge of −3, its 4 nearest Sb (at first 2.79 Å away) move by 0.3 to 0.5 Å inwards. At a charge of −2, with one unpaired electron and 44% of the atoms' spin on two Sb, its 4 nearest Sb (at first 2.79 Å away) move by 0.2 to 0.6 Å inwards. At a charge of −1, its 4 nearest Sb (at first 2.79 Å away) move by 0.2 to 0.6 Å inwards. At a charge of +1, one Sb atom nearby moves 2.4 Å, into the empty site, and then has 3 Sb at 2.89 to 2.94 Å.", "At a charge of −1 and −2 a carrier has a wide orbital, which in so small a cell gains up to 0.08 eV too much by exchange with itself, so it may be bound that much less.", "At a charge of −1 or above, the vacancy's holes can bond the anions around it in many ways. So further starting structures brought those anions together, or moved one towards the empty site. The most promising new structures, if any, were also relaxed in r²SCAN+rVV10, and count where it finds them clearly lower. A still lower one isn't ruled out. That near the conduction-band bottom, and at so high a charge, (−2/−3) may not lie in the gap at all, given the error of the correction for the cell's size.", "At a charge of +1 it has in effect become Sb on In's site beside a vacancy of Sb. No barrier to that change was calculated, so a plain vacancy may persist, with other levels. Only the nearest neighbours are listed, so longer bonds may be left out.", "The study in r²SCAN has these doubts, which the hybrid hasn't tested. With the Fermi level at the valence-band top, Ga on In's site and a distant vacancy of Ga together cost 0.6 eV less, so there this vacancy may turn into such a pair.", "In r²SCAN another spin lay about as low at a charge of −1. The hybrid wasn't run with that spin, so such a charge may be more stable than it seems here."], "on_the_method": {"known_error": "This sort of defect wasn't checked systematically, but donors' levels deeper than 0.1 eV were 0.3 eV from measured ones on average, and anion vacancies' 0.5 eV."}}, "run_times": {"this_property": ["Our DFT code, r²SCAN single point, 2 runs (6 atoms): 11 s (48 k-points) and 31 s (200 k-points) on 4 vCPUs (AMD EPYC).", "Our DFT code, r²SCAN single point with band energies, 2 runs (6 atoms, 147 k-points): 13 s (bands at 4 k-points) and 29 s (bands at 110 k-points) on 4 vCPUs (AMD EPYC).", "Our DFT code, HSE06 single point with band energies (6 atoms, 72 k-points, bands at 2 k-points): 49 s on 16 vCPUs (AMD EPYC).", "Our DFT code, r²SCAN single point with band energies (6 atoms, 147 k-points, bands at 4 k-points): 10 s on 4 vCPUs (AMD EPYC).", "Our DFT code, r²SCAN DFPT Γ-point phonons, permittivity and Born charges with their ground state (6 atoms, 200 k-points, further k-points of its own for the field's response): 73 s on 16 vCPUs (AMD EPYC).", "pydefect, finite-size charge corrections, 36 runs: 2 to 3 s each on 4 vCPUs, summing to 76 s.", "Its runs, timed or not, include those on the perfect crystal, and the semilocal search for the defect's structures."]}}